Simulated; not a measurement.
{"formula": "K5USe5", "space_group": "C2/m", "property": "magnetic ground state among collinear orders", "method": {"name": "r²SCAN+rVV10", "program": "dft", "known_error": "On compounds of Ce, Yb and the actinides in our tests, it told rightly whether a magnet has a net moment or is an antiferromagnet in 29 of 41, and gave moments to 30 of 43 that have no magnetic order. Its competing phases and elements may have used any of our builds. Put on one zero, their energies agreed within 0.13 meV per atom in nine of ten, but about one magnetic run in fifty ended in another state."}, "notes": ["The moments are spins alone, and a site's is that within a sphere whose radius is about 0.4 of its atom's shortest bond.", "A label such as Se2 counts that element's sites, in the structure's order.", "The values with spin–orbit coupling rest on a further run, with no atom moved and the spins started along c. All the others leave it out. A small change in an actinide's spin doesn't show that the coupling matters little.", "A partly filled 5f shell has several states in r²SCAN, and a calculation can end in one that is up to 0.1 eV per atom above the lowest, with another gap and another ranking of the magnetic orders.", "The moments on uranium are the spins alone, without the orbital moment, which opposes the spin and is usually as large or larger. The real moments on uranium, and their order, may be quite different, or they may vanish.", "r²SCAN puts the filled 5f levels of uranium too high and the empty ones too low, so the real gap may be much wider than r²SCAN's.", "With spin–orbit coupling a gap in r²SCAN+rVV10 is usually too narrow, so it needn't be nearer the real one than the gap without."], "caution": "Some of these results are doubtful; see the notes after them.", "structure": {"cell": {"a": 14.882, "b": 6.091, "c": 8.825, "beta": 109.22}, "sites": [["K", "2a", 0, 0, 0], ["K", "4i", 0.3034, 0, 0.184], ["K", "4i", 0.3251, 0, 0.6546], ["U", "2c", 0, 0, 0.5], ["Se", "2d", 0, 0.5, 0.5], ["Se", "4i", 0.1341, 0, 0.3529], ["Se", "4i", 0.1419, 0, 0.7955]], "relaxed_in": "r²SCAN+rVV10", "starting_structure": "a calculated one from the Alexandria database"}, "values": {"magnetic_order": "antiferromagnetic", "kind_of_order_is_decided_in_this_method": true, "net_moment_μB_per_formula_unit": 0.0, "site_moments_μB": {"U": [1.37, -1.37], "Se2": [0.06, -0.06], "Se3": [0.06, -0.06]}, "with_spin_orbit": {"sizes_of_spin_moments_μB": {"U": 1.25}}, "without_it_on_the_same_k_points": {"sizes_of_spin_moments_μB": {"U": 1.37}}, "list_of_orders": [{"order": "the ground state's order (spins opposed in all of the U–U pairs at 6.09 Å, half at 8.04 Å and all at 8.83 Å)", "energy_meV_per_magnetic_atom": -8.4}, {"order": "spins opposed in all of the U–U pairs at 6.09 Å, half at 8.04 Å and none at 8.83 Å", "energy_meV_per_magnetic_atom": -7.6}, {"order": "spins opposed in none of the U–U pairs at 6.09 Å, none at 8.04 Å and all at 8.83 Å", "energy_meV_per_magnetic_atom": -1.3}, {"order": "spins opposed in none of the U–U pairs at 6.09 Å, all at 8.04 Å and all at 8.83 Å", "energy_meV_per_magnetic_atom": -1.1}, {"order": "parallel spins", "energy_meV_per_magnetic_atom": 0}]}, "ground_state": {"method": "r²SCAN+rVV10", "program": "dft", "energy_above_hull_meV_per_atom": 47}, "notes_on_the_results": {"notes": ["By their coarse meshes of k-points, the list's energies can be several meV off.", "Spins are opposed in all of the U–U pairs at 6.09 Å and in half at 8.04 Å. The spins form alternating (1 1 −1) layers, 5.0 Å apart. The pairs that Se bridges at over 140° are U–Se–U at 6.09 Å (180°), all opposed. With its spins parallel, the net moment is 1.00 μB per formula unit, which counts the spin outside the spheres too.", "This is the lowest state found from seven collinear starts. The list's distances and energies, per U, are from rougher runs with fewer k-points, on the structure relaxed from parallel spins. With the full k-points, and relaxed only where that promised a gain, this state lies 8.3 meV per U below parallel spins. Relaxing this order promised next to no gain, so its structure is the one to which the parallel start relaxed. The list leaves out further states, from −0.9 up.", "The ground state's band edges weren't searched for again with spin–orbit coupling, so its gap with that may be too wide."]}}